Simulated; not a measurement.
{"formula": "Hf2CS", "space_group": "P6_3/mmc", "property": "plasma frequency and Fermi velocity", "method": {"name": "r²SCAN", "program": "The DFT code and BoltzTraP2 26.3.1", "known_error": "In our tests on 28 metals, its plasma frequencies missed the measured ones by 13% in the median and were mostly too high, most of all in the magnets Fe and FeSn, at 1.7 and 2.6 times the measured."}, "notes": ["BoltzTraP2 interpolated the bands from 375 irreducible k-points. The sums over the Fermi surface are at 300 K, without spin–orbit coupling. The plasma frequency is Drude's, unscreened. All electrons are taken to have one mean free path λ, which isn't calculated. Correlations that make electrons heavier are left out."], "values": {"plasma_frequency_eV": 3.44, "rms_fermi_velocity_1e5_m_per_s": 6.86, "resistivity_times_mean_free_path_1e-16_ohm_m2": 30.2, "lowest_plasma_frequency_eV": 2.8, "highest_plasma_frequency_eV": 3.72, "resistivity_times_mean_free_path_along_best_axis_1e-16_ohm_m2": 25.8, "resistivity_times_mean_free_path_along_worst_axis_1e-16_ohm_m2": 45.3}, "structure": {"cell": {"a": 3.378, "c": 12.021}, "sites": [["Hf", "4f", "1/3", "2/3", 0.5996], ["C", "2a", 0, 0, 0], ["S", "2c", "1/3", "2/3", 0.25]], "relaxed_in": "r²SCAN", "starting_structure": "a calculated one from the Materials Project"}, "ground_state": {"method": "r²SCAN", "program": "dft", "energy_above_hull_meV_per_atom": 0, "magnetic_order": "none"}, "notes_on_the_results": {"notes": ["The plasma frequency is 3.72 eV in the ab plane and 2.80 along c, with a root mean square of 3.44. On their own k-mesh, these sums have 0.14 states per eV and atom at the Fermi level.", "The resistivity times λ is 25.8 × 10⁻¹⁶ Ω m² in the ab plane and 45.3 along c, with a harmonic mean of 30.2."]}, "run_times": {"this_property": ["r²SCAN single point with band energies, 2 runs (8 atoms, 576 k-points): 15 s (bands at 72 k-points) and 23 s (bands at 160 k-points) on 4 vCPUs (AMD EPYC).", "r²SCAN single point with band energies, 3 runs (8 atoms, 576 k-points): from 7 s (bands at 375 k-points) to 11 s (bands at 320 k-points) on 16 vCPUs (AMD EPYC), summing to 27 s.", "BoltzTraP2, band interpolation and Boltzmann transport, 3 runs (8 atoms, 6 bands): from 8 s (72 irreducible k-points) to 10 s (375 irreducible k-points) on 4 vCPUs, summing to 26 s.", "Together these used 11 vCPU-minutes."]}}